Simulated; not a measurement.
{"formula": "La2NiInO6", "space_group": "P2_1/c", "property": "effective masses", "method": {"name": "r²SCAN+U without spin–orbit coupling or phonons, as the bare bands' conductivity masses, averaged over each edge's carriers at 300 K", "program": "The DFT code and BoltzTraP2 26.3.1", "known_error": "We have no test on magnets, whose masses depend strongly on the functional and the U."}, "notes": ["A carrier's mass is the harmonic mean over directions.", "The distance to the next band is the least at one k-point, among the states within 0.1 eV of the edge.", "A density-of-states mass is that of one band with both spins which would hold as many carriers.", "Spin–orbit coupling on its heavy atoms can change the masses markedly.", "The moments are held in their order, which a real crystal may have lost at 300 K. Another order, even of nearly the same energy, can halve or double a heavy mass.", "These masses can depend strongly on the U, and with the same U two codes differed by a quarter in one of our tests. Real carriers in such a crystal may hop as small polarons, which are left out.", "Coordinates of k are in the reciprocal axes of the conventional cell.", "The remaining notes are on the crystal's structure and ground state.", "In our tests on oxides, the gap in r²SCAN with a U missed measured ones by 0.5 eV on average, and was about as often too wide as too narrow.", "r²SCAN+U can choose the wrong magnetic order, or give one to a crystal that really has none."], "caution": "Some of these results are doubtful; see the notes after them.", "values": {"electron_mass_mₑ": 1.7, "electron_masses_by_direction_mₑ": {"along b": 0.74, "at 14° from a": 3.6, "at 14° from the normal to the ab plane": 11}, "electron_density_of_states_mass_mₑ": 3.6, "effective_density_of_conduction_states_at_300_K_per_cm3": 1.7e+20, "conduction_bottom_at": "zone-boundary point k = (0, 0.5, 0)", "distance_to_the_next_conduction_band_of_its_spin_eV": 0.0, "distance_to_the_conduction_bottom_of_the_other_spin_eV": 1.55, "hole_mass_mₑ": 1.2, "hole_masses_by_direction_mₑ": {"at 12° from the normal to the ab plane": 0.59, "at 12° from a": 2.3, "along b": 2.6}, "hole_density_of_states_mass_mₑ": 0.99, "effective_density_of_valence_states_at_300_K_per_cm3": 2.5e+19, "valence_top_at": "Γ", "distance_to_the_next_valence_band_of_its_spin_eV": 0.61, "distance_to_the_valence_top_of_the_other_spin_eV": 0.72}, "structure": {"cell": {"a": 5.577, "b": 5.589, "c": 9.772, "beta": 122.52}, "sites": [["La", "4e", 0.2329, 0.0387, 0.7455], ["Ni", "2a", 0, 0, 0], ["In", "2d", 0.5, 0, 0.5], ["O", "4e", 0.1466, 0.2263, 0.4501], ["O", "4e", 0.2161, 0.7014, 0.4471], ["O", "4e", 0.3424, 0.0218, 0.2501]], "relaxed_in": "r²SCAN+U (U = 2.4 eV on Ni)", "starting_structure": "a calculated one from the Alexandria database"}, "ground_state": {"method": "r²SCAN+U", "program": "dft", "energy_above_hull_meV_per_atom": 52, "magnetic_order": "ferromagnetic"}, "notes_on_the_results": {"notes": ["Two bands of one spin meet at the conduction bottom.", "HSE06 puts the conduction bottom at zone-boundary point k = (0.5, 0.5, 0), so the electrons' masses may differ from these.", "The gap of these bands, 0.50 eV, is well under HSE06's, 1.79, but HSE06 can overstate the gaps of such compounds, so either may be the nearer.", "The real crystal may be a metal, without these band edges.", "The remaining notes are on the crystal's structure and ground state.", "The gap depends on the magnetic order: on the k-points of the final runs in r²SCAN+U, an order with opposed spins at +6.0 meV per Ni has a gap about 0.4 eV wider than the given order's."]}, "run_times": {"this_property": ["r²SCAN+U single point with band energies, 5 runs (20 atoms, 192 k-points, spin-polarised): from 44 s (bands at 66 k-points) to 1.8 min (bands at 256 k-points) on 16 vCPUs (AMD EPYC), summing to 6.5 min.", "BoltzTraP2, band interpolation and Boltzmann transport (20 atoms, 4 bands, 574 irreducible k-points): 4 s on 4 vCPUs (AMD EPYC).", "Together these used 1.7 vCPU-hours."]}}